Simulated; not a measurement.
{"material": "amorphous As₃₀Se₆₁Te₉", "family": "selector and phase-change alloys", "design": {"base": "Se", "second": "As", "second_percent": 30, "third": "Te", "third_percent": 9, "fourth": null, "fourth_percent": 0}, "nominal_atomic_percent": {"As": 30.0, "Se": 61.0, "Te": 9.0}, "method": "A learned potential (a NEP) cooled 6 melts of about 100 atoms (starting temperature 1200 K) at 0.7 K/ps, under 0.3 GPa, and another, PET-MAD, annealed them. r²SCAN+rVV10 then relaxed each glass's atoms and volume at 0 K. The melts were cooled under a load, which was chosen to bring six trial glasses near their measured densities. So fast a quench leaves more disorder than a real glass has, and the composition may really crystallise or unmix. VASP then calculated the cells in r²SCAN+rVV10 at one k-point, without spin. A cell counts as relaxed if no force is over 0.15 eV/Å. A learned potential proposes how the ions follow a strain or a field, and directions in which it slides are pinned. That can leave one cell's modulus a fifth too high. The moduli are Voigt's averages, an upper bound. Neighbours are counted within 0.4 Å of the sum of their covalent radii but not across four-membered rings, and their means are over the atoms. The mean bond length averages each kind of bond's median. The formation energy is from the elements' crystals and molecules, whose runs had their own cutoff and k-meshes, with no correction. The electrons' responses are plain r²SCAN's. The spectrum is of independent electrons on a finer mesh, with the empty bands raised by HSE06's shift. Tauc's line is fitted where α is 100,000 to 400,000 per cm. The index is at 1550 nm, from that spectrum alone. The index leaves out the defects' absorption, below the Tauc gap or under 0.25 eV in r²SCAN. A nearly gapless cell's index can be a fifth from the others'.", "check_against_measurements": {"summary": "Against measurements on chalcogenide films and glasses, this method's mean error, and its root-mean-square error in a change, were: density 3% low and 4% (32 cases, and 1 with no value); Young's modulus 14% low and 20% (32 cases); index 7% high and 11% (18 cases); dielectric constant κ 4% high and 24% (8 cases, and 2 with no value); Tauc gap 22% low and 29% (27 cases). Over amorphous materials of all sorts, they were 1% high and 2% for 50 bond lengths, and 1% high and 13% for 53 coordination numbers. Between like materials the Tauc gap did no better than predicting no change. There were too few cases to judge dielectric constant κ. No formation energy or thermal conductivity was compared.", "properties": {"density": {"bar": "met", "least_change_taken_as_resolved": "10%"}, "Young's modulus": {"bar": "missed, with an error in a change of 20%, against a bar of 13% and 44% for predicting no change", "least_change_taken_as_resolved": "22%"}, "refractive index": {"bar": "missed, with an error in a change of 11%, against a bar of 3.5% and 22% for predicting no change", "least_change_taken_as_resolved": "13%"}, "mean bond length": {"bar": "missed, with an error in a change of 2.7% among films, against a bar of 2% and 22% for predicting no change", "least_change_taken_as_resolved": "4%"}, "mean coordination number": {"bar": "missed, with an error in a change of 13% (15% among films), against a bar of 10% and 69% for predicting no change", "least_change_taken_as_resolved": "17%"}}, "failed": {"Tauc gap, between like materials": "an error in a change of 29%, against a bar of 9% and 24% for predicting no change"}}, "remarks": ["Tauc's line is fitted to the cells' mean r²SCAN spectrum of independent electrons, raised by that much, where α is 100,000 to 400,000 cm⁻¹."], "density_g_per_cm3": {"mean": 4.576, "standard_error": 0.015, "cells": 6}, "youngs_modulus_gpa": {"mean": 14.626, "standard_error": 0.465, "cells": 6}, "refractive_index": {"mean": 3.036, "standard_error": 0.036, "cells": 4}, "static_dielectric_constant": {"mean": 13.739, "standard_error": 2.518, "cells": 2}, "tauc_gap_ev": {"mean": 1.386, "standard_error": 0.034, "cells": 4}, "mean_coordination": {"mean": 2.31, "standard_error": 0.004, "cells": 6}, "mean_bond_length_angstrom": {"mean": 2.451, "standard_error": 0.002, "cells": 6}, "formation_energy_ev_per_atom": {"mean": -0.003, "standard_error": 0.003, "cells": 6}, "reuss_lower_bound_on_youngs_modulus_gpa": 12.94, "neighbours": {"As": {"As": {"number": 0.056, "median_distance_angstrom": 2.505}, "Se": {"number": 2.872, "median_distance_angstrom": 2.43}, "Te": {"number": 0.083, "median_distance_angstrom": 2.633}}, "Se": {"As": {"number": 1.413, "median_distance_angstrom": 2.43}, "Se": {"number": 0.328, "median_distance_angstrom": 2.353}, "Te": {"number": 0.24, "median_distance_angstrom": 2.579}}, "Te": {"As": {"number": 0.278, "median_distance_angstrom": 2.633}, "Se": {"number": 1.63, "median_distance_angstrom": 2.579}, "Te": {"number": 0.296, "median_distance_angstrom": 2.78}}}, "spectrum": {"note": "Near and below the gap it includes the defect states that so fast a quench leaves.", "photon_energy_ev": [0.4, 0.9, 1.4, 1.9, 2.4, 2.9, 3.4, 3.9, 4.4], "epsilon_2": [0.0, 1.625, 0.891, 2.628, 7.06, 9.523, 10.688, 10.273, 9.794]}, "notes_on_the_results": {"remarks": ["Cell 1 gave no response to a field. Its gap in r²SCAN is under 0.25 eV, which is too narrow for a finite field.", "Cell 3 gave no response to a field. Its gap in r²SCAN is under 0.25 eV, which is too narrow for a finite field.", "HSE06's highest filled and lowest empty levels at Γ, which may be a defect's, lie 0.22, 1.53, 0.31, 1.40 eV apart in the cells. It puts the six levels on each side of the gap 0.45 eV further apart, on average, than r²SCAN does.", "The cells' own indices are 3.052, 2.927, 3.070, 3.092, and those cells' mean density is 4.588 g/cm³."]}, "run_times": ["melt and quench on a learned NEP in LAMMPS, and an anneal on PET-MAD-S 1.6, 6 runs (100 atoms): 894 to 984 s each on 4 vCPUs (AMD EPYC).", "r²SCAN+rVV10 relaxation in VASP, 6 runs (100 atoms): 407 to 2,408 s each on 16 vCPUs (AMD EPYC, Intel Xeon).", "r²SCAN response to a field in VASP, with no result, 2 runs: 62 to 168 s each on 16 vCPUs (AMD EPYC, Intel Xeon).", "r²SCAN+rVV10 elastic constants in VASP, 6 runs (100 atoms): 648 to 1,541 s each on 16 vCPUs (AMD EPYC, Intel Xeon).", "HSE06 levels in VASP, 4 runs (100 atoms): 182 to 328 s each on 16 vCPUs (AMD EPYC, Intel Xeon).", "r²SCAN optical spectrum in VASP, 4 runs (100 atoms): 350 to 646 s each on 16 vCPUs (AMD EPYC).", "r²SCAN response to a field in VASP, 2 runs (100 atoms): 1,173 to 1,867 s each on 16 vCPUs (AMD EPYC, Intel Xeon).", "r²SCAN+rVV10 force constants in VASP, 2 runs (100 atoms): 448 to 928 s each on 16 vCPUs (AMD EPYC, Intel Xeon)."]}